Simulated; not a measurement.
{"formula": "BaAs2", "space_group": "Pc", "property": "self-trapping of a carrier as a small polaron", "of": {"carrier": "electron"}, "method": {"name": "r²SCAN+rVV10 supercell at one k-point, searched from several distortions in PBEsol, with the carrier's self-interaction avoided by taking its energy from an orbital of the distorted, neutral cell and its forces from a run with a twentieth of it", "program": "VASP 6.6.1, with our DFT code for the permittivities", "known_error": "In 34 cases in oxides and halides, of which only three were free holes, it agreed with measurement on whether a carrier traps itself."}, "notes": ["A starting distortion around a single atom was calculated for Ba, and for no other element.", "Only a few of the crystal's bonds and sites were distorted, so a trap elsewhere isn't ruled out."], "caution": "The crystal's structure or ground state is in some doubt; see the notes after the results.", "values": {"trapping_energy_eV": 0.0}, "structure": {"cell": {"a": 6.58, "b": 12.606, "c": 8.099, "beta": 127.96}, "sites": [["Ba", "2a", 0, 0.0771, 0], ["Ba", "2a", 0.2791, 0.2741, 0.5697], ["Ba", "2a", 0.5516, 0.4163, 0.2027], ["As", "2a", 0.1051, 0.4885, 0.2394], ["As", "2a", 0.4305, 0.0777, 0.9055], ["As", "2a", 0.5727, 0.1083, 0.4622], ["As", "2a", 0.7189, 0.155, 0.2526], ["As", "2a", 0.8529, 0.3439, 1.0026], ["As", "2a", 0.898, 0.3467, 0.7138]], "relaxed_in": "r²SCAN+rVV10", "starting_structure": "a measured one from the Crystallography Open Database"}, "ground_state": {"method": "r²SCAN+rVV10", "program": "our DFT code", "energy_above_hull_meV_per_atom": 0, "magnetic_order": "none"}, "notes_on_the_results": {"notes": ["The supercell has 54 atoms, and its images lie 10.4 Å apart. In that cell, at one mean-value k-point, away from Γ, VASP relaxed four starting distortions with PBEsol, in which none bound the electron, and then the likeliest of them with r²SCAN+rVV10. In r²SCAN+rVV10, at that k-point, the undistorted cell's lowest empty orbital is 70% on As and 30% on Ba, counting only what lies within spheres about the atoms, which would miss much of it if it is s-like.", "No self-trapped electron was found. From the likeliest starting structure it spread too far to count as localised in both functionals, even when the forces that it exerts on the atoms were artificially increased. So the trapping energy is given as 0. A large polaron, wider than the cell, isn't ruled out.", "The remaining notes are on the crystal's structure and ground state.", "At its size, the gap in r²SCAN+rVV10 is typically 20 to 40% too narrow, by our tests, and can be under half the real one."]}, "run_times": {"this_property": ["Our DFT code, r²SCAN single point (18 atoms, 18 k-points): 29 s on 4 vCPUs (AMD EPYC).", "Our DFT code, r²SCAN single point (18 atoms, 80 k-points): 26 s on 16 vCPUs (AMD EPYC).", "Our DFT code, r²SCAN single point with band energies, 2 runs (18 atoms, 48 k-points): 47 s (bands at 21 k-points) and 56 s (bands at 108 k-points) on 16 vCPUs (AMD EPYC).", "Our DFT code, r²SCAN DFPT Γ-point phonons, permittivity and Born charges with their ground state (18 atoms, 80 k-points, 196-point k-mesh for the density and further k-points of its own for the field's response): 11 min on 16 vCPUs (AMD EPYC)."]}}